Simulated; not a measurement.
{"formula": "C17H18Br2N2O", "space_group": "C2/c", "property": "effective masses", "method": {"name": "r²SCAN+rVV10 without spin–orbit coupling or phonons, as the bare bands' conductivity masses, averaged over each edge's carriers at 300 K", "program": "The DFT code and BoltzTraP2 26.3.1"}, "notes": ["A carrier's mass is the harmonic mean over directions.", "The distance to the next band is the least at one k-point, among the states within 0.1 eV of the edge.", "Coordinates of k are in the reciprocal axes of the conventional cell.", "The remaining notes are on the crystal's structure and ground state.", "In a crystal of molecules, the gap in r²SCAN+rVV10 was typically 35 to 45% narrower than by G₀W₀ in our tests."], "caution": "Some of these results are doubtful; see the notes after them.", "values": {"electron_mass_mₑ": 2.4, "electron_masses_by_direction_mₑ": {"at 3° from [10−1]": 1.1, "along b": 4.3, "at 17° from [101]": 7.2}, "electron_density_of_states_mass_mₑ": 2.8, "effective_density_of_conduction_states_at_300_K_per_cm3": 1.2e+20, "conduction_bottom_at": "Γ", "distance_to_the_next_conduction_band_eV": 0.0, "hole_mass_mₑ": 7.0, "hole_masses_by_direction_mₑ": {"at 2° from [10−1]": 4.8, "at 18° from [101]": 6.6, "along b": 14}, "hole_density_of_states_mass_mₑ": 9.2, "effective_density_of_valence_states_at_300_K_per_cm3": 7e+20, "valence_top_at": "near k = (0.33, 0, −0.56)", "distance_to_the_next_valence_band_eV": 0.0}, "structure": {"cell": {"a": 18.225, "b": 8.044, "c": 13.8, "beta": 129.15}, "sites": [["C", "4e", 0, 0.2302, 0.25], ["C", "8f", 0.0472, 0.3195, 0.2092], ["C", "8f", 0.0584, 0.231, 0.1318], ["C", "8f", 0.0813, 0.4825, 0.241], ["C", "8f", 0.0978, 0.3032, 0.0839], ["C", "8f", 0.1249, 0.4478, 0.6973], ["C", "8f", 0.1345, 0.467, 0.1165], ["C", "8f", 0.1828, 0.2777, 0.5758], ["C", "8f", 0.2507, 0.0381, 0.9219], ["H", "8f", 0.0309, 0.1054, 0.1053], ["H", "8f", 0.0771, 0.4459, 0.8038], ["H", "8f", 0.121, 0.2194, 0.5566], ["H", "8f", 0.1528, 0.3229, 0.7262], ["H", "8f", 0.1816, -0.01, 0.8408], ["H", "8f", 0.1871, 0.2372, 0.504], ["H", "8f", 0.2467, 0.2348, 0.6667], ["H", "8f", 0.2584, -0.0136, 0.5057], ["H", "8f", 0.2483, 0.3283, 0.088], ["O", "4e", 0, 0.0764, 0.25], ["N", "8f", 0.1732, 0.4572, 0.5684], ["Br", "8f", 0.0856, 0.1779, 0.9571]], "relaxed_in": "r²SCAN+rVV10", "starting_structure": "a measured one from the Crystallography Open Database"}, "ground_state": {"method": "r²SCAN+rVV10", "program": "dft", "energy_above_hull_meV_per_atom": 261, "magnetic_order": "none"}, "notes_on_the_results": {"notes": ["The remaining notes are on the crystal's structure and ground state.", "Its volume ends 8% smaller than in the measured structure from which it began. The calculation leaves out thermal and zero-point expansion."], "on_the_method": {"known_error": "We have no test on crystals of molecules or on bands as narrow as its holes', whose masses depend strongly on the functional, and whose real carriers often hop as small polarons."}}, "run_times": {"this_property": ["r²SCAN+rVV10 single point with band energies, 7 runs (80 atoms, 18 k-points): from 15 s (bands at 23 k-points) to 4.7 min (bands at 320 k-points) on 16 vCPUs, summing to 11 min.", "BoltzTraP2, band interpolation and Boltzmann transport (80 atoms, 6 bands, 523 irreducible k-points): 12 s on 4 vCPUs (AMD EPYC).", "Together these used 3.0 vCPU-hours."]}}